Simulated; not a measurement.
{"formula": "CoTi2S4", "space_group": "Fd-3m", "property": "orbital make-up of the electronic states", "method": {"name": "r²SCAN, with Löwdin's projections of the states", "program": "our DFT code", "known_error": "In our tests on 61 crystals, our DFT code and VASP agreed within 0.05 eV on a centre and 1 point on a share nine times in ten, but another choice of orbitals often changes a share by 10 to 60% of itself, and typically moves a centre by 0.1 eV, or by 0.3 for an early metal's d and 0.7 for a metal's p."}, "notes": ["Our DFT code projects the states on free atoms' orbitals, made orthogonal by Löwdin's method, and our own script averages over energy, so counts and shares are approximate.", "A shell's centre is the mean energy of the middle 80% of its filled states, over all its element's atoms, and its marks are the means around their 10% and 90% points. Its count includes its share of the bonds, so a formally empty shell has one too.", "Energies are from the Fermi level, and states are counted down to −12 eV, or −17 for Ti 3d and S 3p. A shell may have gaps between its marks, so its centre is a mean and needn't be a level. Weight in a distant band can pull a mark far out, and the centre too.", "Densities of states are of both spins, and are converged to about 5%, except beside narrow peaks and in dips. Those at the Fermi level are averaged over about 0.1 eV, so beside a steep edge they take in its tail.", "The rest of the states lies in shells that aren't named, such as most elements' outer s, or in no orbital, as between the atoms. Most metals' empty p shells aren't projected on, so their neighbours' counts and shares take in part of that weight.", "The remaining notes are on the crystal's structure and ground state.", "Without a U, r²SCAN can turn an insulating sulfide or selenide with moments into a metal, as r²SCAN did GaV₄S₈ in our tests, though most such metals had no gap in HSE06 either.", "r²SCAN can give a metal moments that are too large, or that the real one lacks, and can choose the wrong order."], "values": {"filled_shells": {"Co 3d": {"electrons_per_atom": 7.5, "centre_eV": -2.8, "lower_mark_eV": -5.2, "upper_mark_eV": -1.1}, "Ti 3d": {"electrons_per_atom": 2.7, "centre_eV": -2.92, "lower_mark_eV": null, "upper_mark_eV": -0.2}, "S 3p": {"electrons_per_atom": 4.7, "centre_eV": -4.1, "lower_mark_eV": -5.9, "upper_mark_eV": -2.1}}, "states_at_the_fermi_level_per_eV_per_atom": 0.42, "mean_states_per_eV_per_atom_in_ranges_from_the_fermi_level": {"−1.5 to 0 eV": 0.44, "−0.3 to 0 eV": 0.49, "0 to 0.3 eV": 0.31, "0 to 1.5 eV": 0.82}, "shares_at_the_fermi_level_percent": {"Ti 3d": 76, "Co 3d": 16, "S 3p": 5, "the rest": 3}, "states_at_the_fermi_level_per_eV_per_atom_of_its_element": {"Co 3d": 0.48, "Ti 3d": 1.11, "S 3p": 0.036}}, "structure": {"origin_choice": 2, "cell": {"a": 10.037}, "sites": [["Co", "8a", 0.125, 0.125, 0.125], ["Ti", "16d", 0.5, 0.5, 0.5], ["S", "32e", 0.2543, 0.2543, 0.2543]], "relaxed_in": "r²SCAN", "starting_structure": "a calculated one from the Alexandria database"}, "ground_state": {"method": "r²SCAN", "program": "our DFT code", "energy_above_hull_meV_per_atom": 30, "magnetic_order": "ferrimagnetic"}, "notes_on_the_results": {"notes": ["Part of Ti 3d lies far down, among the s bands, which pull its lower mark down to −7.8 eV, so that isn't given as a value.", "Within 1.5 eV of the Fermi level the density of states, per eV and atom and averaged over about 0.1 eV, is highest (1.26) at +1.30 eV. Within 1.5 eV of the Fermi level it is lowest (0.16) at −0.55 eV.", "The remaining notes are on the crystal's structure and ground state.", "The crystal lies 30 meV per atom above another structure of this formula, one from the Materials Project in space group C2/m."]}, "run_times": {"this_property": ["Our DFT code, r²SCAN single point with density of states (14 atoms, 6×6×6 k-mesh, 12×12×12 k-mesh for the density of states, spin-polarised): 26 s on 16 vCPUs (AMD EPYC)."]}}